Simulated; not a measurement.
{"formula": "NaNbSe2", "space_group": "P6_3/mmc", "property": "band gap", "method": {"name": "HSE06, without phonons or spin–orbit coupling, but for the values that name the coupling", "program": "dft"}, "notes": ["HSE06's band edges were sought on its k-mesh, at points where the ground state's bands lie at or near their edges, and where its own levels pointed to a narrower gap. So a place that symmetry doesn't fix is usually taken from those bands, and is only rough.", "Coordinates of k are in the reciprocal axes of the conventional cell."], "structure": {"cell": {"a": 3.565, "c": 14.838}, "sites": [["Na", "2a", 0, 0, 0], ["Nb", "2b", 0, 0, 0.25], ["Se", "4f", "1/3", "2/3", 0.1395]], "relaxed_in": "r²SCAN", "starting_structure": "a calculated one from the Materials Project"}, "values": {"band_gap_eV": 0.98, "gap_type": "indirect", "valence_top_at": "Γ", "conduction_bottom_at": "near k = (0.16, 0.15, 0)", "least_direct_gap_eV": 1.52, "least_direct_gap_at": "H", "band_gap_with_spin_orbit_eV": 0.97}, "ground_state": {"method": "r²SCAN", "program": "dft", "energy_above_hull_meV_per_atom": 0, "band_gap_eV": 0.7, "magnetic_order": "none"}, "notes_on_the_results": {"notes": ["The gap with spin–orbit coupling is HSE06's, less the 0.01 eV that the coupling takes from the gap in r²SCAN on this structure."], "on_the_method": {"known_error": "In our tests on 27 semiconductors to which it gave under 1 eV, HSE06 missed the measured gap by 0.2 eV on average."}}, "run_times": {"this_property": ["HSE06 single point with band energies (8 atoms, 128 k-points, bands at 4 k-points): 34 s on 16 vCPUs (AMD EPYC).", "HSE06 single point (8 atoms, 128 k-points): 30 s on 16 vCPUs (AMD EPYC).", "r²SCAN+SOC single point with band energies (8 atoms, 128 k-points, with a search for the band edges over many further k-points): 8 s on 16 vCPUs (AMD EPYC).", "Together these used 19 vCPU-minutes.", "Of these, the runs added for a study of the band edges with spin–orbit coupling (methods run: r²SCAN+SOC) used 2.1 vCPU-minutes.", "A calculation may also rest on runs that weren't added for it."]}}